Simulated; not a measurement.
{"formula": "FeC6H2O4N2·2H2O", "space_group": "P-1", "property": "orbital make-up of the electronic states", "method": {"name": "r²SCAN+rVV10, with Löwdin's projections of the states", "program": "our DFT code", "known_error": "In our tests on 61 crystals, our DFT code and VASP agreed within 0.05 eV on a centre and 1 point on a share nine times in ten, but another choice of orbitals often changes a share by 10 to 60% of itself, and typically moves a centre by 0.1 eV, or by 0.3 for an early metal's d and 0.7 for a metal's p."}, "notes": ["Our DFT code projects the states on free atoms' orbitals, made orthogonal by Löwdin's method, and our own script averages over energy, so counts and shares are approximate.", "The remaining notes are on the crystal's structure and ground state.", "Without a U, the gap in r²SCAN+rVV10 of a compound with moments on an open d shell can be several times too narrow.", "r²SCAN+rVV10 can choose the wrong magnetic order, or give one to a crystal that really has none."], "structure": {"cell": {"a": 4.98, "b": 6.353, "c": 6.96, "alpha": 99.25, "beta": 103.41, "gamma": 111.9}, "sites": [["Fe", "1a", 0, 0, 0], ["C", "2i", 0.0964, 0.875, 0.3841], ["C", "2i", 0.1072, 0.8574, 0.5809], ["C", "2i", 0.2172, 0.7448, 0.2549], ["O", "2i", 0.1936, 0.7762, 0.0751], ["O", "2i", 0.3356, 0.6231, 0.328], ["O", "2i", 0.4326, 0.2899, 0.125], ["N", "2i", 0.0126, 0.9833, 0.6994], ["H", "2i", 0.2004, 0.7451, 0.6443], ["H", "2i", 0.4207, 0.6856, 0.9508], ["H", "2i", 0.4298, 0.4375, 0.1955]], "relaxed_in": "r²SCAN+rVV10", "starting_structure": "a measured one from the Crystallography Open Database"}, "values": {"filled_shells": null, "shares_of_the_band_edges_percent": null}, "ground_state": {"method": "r²SCAN+rVV10", "program": "our DFT code", "energy_above_hull_meV_per_atom": 147, "magnetic_order": "antiferromagnetic"}, "notes_on_the_results": {"notes": ["A run for this analysis departs from the ground state's: the energy differs by over 25 meV per atom and a moment differs by 1.59 μB. So one of the two isn't converged, or they are in different states. For that reason its figures, which follow, don't count as the crystal's values. Filled states per atom, of the shells that this analysis covers, with their centre, and in brackets their mean energies around the 10% and the 90% mark: Fe 3d, 6.3 electrons at −1.73 eV (−5.14 to −0.15); C 2p, 2.1 electrons at −7.04 eV (−10.64 to −3.11); O 2p, 4.8 electrons at −5.21 eV (−9.28 to −2.69); N 2p, 3.3 electrons at −6.30 eV (−10.16 to −3.75); H 1s, 0.4 electrons at −8.41 eV (−10.55 to −5.29). Energies are from the valence-band top, and states are counted down to −12 eV. A shell may have gaps between its marks, and a little weight in a distant band can pull either one far out.", "A run for this analysis departs from the ground state's: the energy differs by over 25 meV per atom and a moment differs by 1.59 μB. So one of the two isn't converged, or they are in different states. For that reason its figures, which follow, don't count as the crystal's values. States within 0.3 eV of the valence-band top: 81% Fe 3d, 7% C 2p, 6% N 2p and 4% O 2p. The highest filled state itself is 77% Fe 3d, 10% C 2p, 8% N 2p and 4% O 2p. States within 0.3 eV of the conduction-band bottom: 39% C 2p, 38% N 2p, 14% O 2p, 5% Fe 3d, 1% H 1s and 3% in other orbitals. The lowest empty state itself is 40% C 2p, 39% N 2p, 16% O 2p, 1% H 1s and 4% in other orbitals. The analysis covers only Fe 3d, C 2p, O 2p, N 2p and H 1s, so any other shell, such as the s of Fe, counts among the other orbitals, however large its part.", "The remaining notes are on the crystal's structure and ground state.", "Its volume ends 8% smaller than in the measured structure from which it began. The calculation leaves out thermal and zero-point expansion."]}, "run_times": {"this_property": ["Our DFT code, r²SCAN+rVV10 single point with density of states, 2 runs (42 atoms, 504-point k-mesh for the density of states, spin-polarised): 2.6 min (80 k-points) and 4.8 min (252 k-points) on 16 vCPUs (AMD EPYC)."]}}